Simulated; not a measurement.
{"series": "Guests making the same hops into vacancies of amorphous Ni₅₀Zr₅₀: hop 1, between sites of Ni", "what_changes": "the guest", "about": "These values are gathered from the members' own records, and the series may have further members that aren't given here. A pair of members is compared in the methods that have both. The methods disagree on it if two put it in opposite orders, each by more than any stated margin, and it's otherwise too close to tell if one is within that margin. Signs are counted likewise. A percentage is null where the mean size is within the margin. Agreement between methods doesn't show that they're right.", "quantities": [{"quantity": "the energy of putting the guest on that site, against both elements, in eV", "methods_and_checks": ["Plane-wave PAW DFT, on paths that a learned potential proposed, in cells of 100 to 120 atoms that learned potentials quenched. The other methods are single points on them, and PBEsol's and RPBE's are scaled to their own volumes. This missed its check. In 14 cases in glasses of metals alone, changes between guests in the main method's mean activation over the host's own atom were set against those in measured activation energies of diffusion (Hahn et al., 1987; Dörner and Mehrer, 1991; Sharma et al., 1994; Faupel et al., 2003). They were off by a mean of 0.28 eV, or 99% of their measured size, and 3 of the 6 over 0.3 eV had the right sign. No barrier, binding, substitution energy or vacancy's energy was checked by itself. Sites differ, and one guest's barriers in one host scatter by a median 60% of their mean."], "members": [{"member": "Li", "r²SCAN": 1.6, "PBEsol": 1.61, "RPBE": 1.56}, {"member": "Be", "r²SCAN": 0.78, "PBEsol": 0.85, "RPBE": 0.8}, {"member": "B", "r²SCAN": -0.09, "PBEsol": 0.04, "RPBE": 0.06}, {"member": "Na", "r²SCAN": 3.22, "PBEsol": 3.33, "RPBE": 3.25}, {"member": "Mg", "r²SCAN": 1.8, "PBEsol": 1.82, "RPBE": 1.76}, {"member": "Al", "r²SCAN": 0.32, "PBEsol": 0.42, "RPBE": 0.36}, {"member": "Si", "r²SCAN": -0.84, "PBEsol": -0.84, "RPBE": -0.71}, {"member": "P", "r²SCAN": -2.28, "PBEsol": -2.14, "RPBE": -1.91}, {"member": "V", "r²SCAN": 1.48, "PBEsol": 1.59, "RPBE": 1.58}, {"member": "Cr"}, {"member": "Mn"}, {"member": "Fe"}, {"member": "Co"}, {"member": "Cu", "r²SCAN": 0.62, "PBEsol": 0.66, "RPBE": 0.66}, {"member": "Zn", "r²SCAN": 0.56, "PBEsol": 0.63, "RPBE": 0.67}, {"member": "Ga", "r²SCAN": -0.15, "PBEsol": -0.04, "RPBE": 0.03}, {"member": "Ge", "r²SCAN": -0.72, "PBEsol": -0.66, "RPBE": -0.5}, {"member": "Y", "note": "With no vacancy beside it, the guest slid 1.2 Å off the site.", "r²SCAN": 2.11, "PBEsol": 2.02, "RPBE": 2.11}, {"member": "Zr", "note": "With no vacancy beside it, the guest slid 1.0 Å off the site.", "r²SCAN": 1.61, "PBEsol": 1.57, "RPBE": 1.65}, {"member": "Nb", "r²SCAN": 1.82, "PBEsol": 1.77, "RPBE": 1.78}, {"member": "Mo", "r²SCAN": 1.57, "PBEsol": 1.51, "RPBE": 1.49}, {"member": "Ru", "r²SCAN": -0.15, "PBEsol": 0.01, "RPBE": -0.08}, {"member": "Rh", "r²SCAN": -0.79, "PBEsol": -0.6, "RPBE": -0.65}, {"member": "Pd", "r²SCAN": -0.4, "PBEsol": -0.33, "RPBE": -0.3}, {"member": "Ag", "r²SCAN": 1.17, "PBEsol": 1.12, "RPBE": 1.21}, {"member": "In", "r²SCAN": 0.94, "PBEsol": 1.06, "RPBE": 1.18}, {"member": "Sn", "r²SCAN": 0.25, "PBEsol": 0.42, "RPBE": 0.46}, {"member": "Sb", "r²SCAN": -0.24, "PBEsol": -0.09, "RPBE": 0.01}, {"member": "La", "r²SCAN": 2.58, "PBEsol": 2.45, "RPBE": 2.61}, {"member": "Hf", "note": "With no vacancy beside it, the guest slid 1.0 Å off the site.", "r²SCAN": 1.6, "PBEsol": 1.56, "RPBE": 1.65}, {"member": "Ta", "r²SCAN": 1.87, "PBEsol": 1.85, "RPBE": 1.87}, {"member": "W", "r²SCAN": 1.95, "PBEsol": 1.85, "RPBE": 1.83}, {"member": "Re", "r²SCAN": 0.9, "PBEsol": 0.97, "RPBE": 0.91}, {"member": "Ir", "r²SCAN": -1.06, "PBEsol": -0.78, "RPBE": -0.89}, {"member": "Pt", "r²SCAN": -1.36, "PBEsol": -1.1, "RPBE": -1.15}, {"member": "Au", "r²SCAN": -0.1, "PBEsol": -0.01, "RPBE": 0.04}, {"member": "Bi", "r²SCAN": 0.91, "PBEsol": 1.02, "RPBE": 1.14}]}, {"quantity": "the guest's binding to the vacancy, positive where they attract, in eV", "methods_and_checks": ["Plane-wave PAW DFT, on paths that a learned potential proposed, in cells of 100 to 120 atoms that learned potentials quenched. The other methods are single points on them, and PBEsol's and RPBE's are scaled to their own volumes. This missed its check. In 14 cases in glasses of metals alone, changes between guests in the main method's mean activation over the host's own atom were set against those in measured activation energies of diffusion (Hahn et al., 1987; Dörner and Mehrer, 1991; Sharma et al., 1994; Faupel et al., 2003). They were off by a mean of 0.28 eV, or 99% of their measured size, and 3 of the 6 over 0.3 eV had the right sign. No barrier, binding, substitution energy or vacancy's energy was checked by itself. Sites differ, and one guest's barriers in one host scatter by a median 60% of their mean."], "members": [{"member": "Li", "note": "The guest's places with and without the vacancy are 1.3 Å apart, so the difference between two sites might count as binding."}, {"member": "Be", "r²SCAN": -0.15, "PBEsol": -0.17, "RPBE": -0.18}, {"member": "B", "r²SCAN": 0.15, "PBEsol": 0.13, "RPBE": 0.14}, {"member": "Na", "note": "The guest's places with and without the vacancy are 1.2 Å apart, so the difference between two sites might count as binding."}, {"member": "Mg", "note": "The guest's places with and without the vacancy are 1.2 Å apart, so the difference between two sites might count as binding."}, {"member": "Al", "note": "Its record lists a doubt.", "r²SCAN": 0.49, "PBEsol": 0.46, "RPBE": 0.32}, {"member": "Si", "r²SCAN": -0.09, "PBEsol": -0.1, "RPBE": -0.09}, {"member": "P", "r²SCAN": 0.26, "PBEsol": 0.23, "RPBE": 0.25}, {"member": "V", "note": "The guest's places with and without the vacancy are 1.1 Å apart, so the difference between two sites might count as binding."}, {"member": "Cr"}, {"member": "Mn"}, {"member": "Fe"}, {"member": "Co"}, {"member": "Cu", "note": "The pair falls from its start with hardly any barrier, so that is no resting place."}, {"member": "Zn", "note": "The pair falls from its start with hardly any barrier, so that is no resting place."}, {"member": "Ga", "r²SCAN": 0.05, "PBEsol": 0.02, "RPBE": 0.02}, {"member": "Ge", "r²SCAN": 0.07, "PBEsol": 0.05, "RPBE": 0.04}, {"member": "Y", "note": "Beside the vacancy the guest led to an arrangement that is lower for the host's own atom too, and that gain would count as binding."}, {"member": "Zr", "note": "Beside the vacancy the guest led to an arrangement that is lower for the host's own atom too, and that gain would count as binding."}, {"member": "Nb", "note": "Beside the vacancy the guest led to an arrangement that is lower for the host's own atom too, and that gain would count as binding."}, {"member": "Mo", "note": "The guest's places with and without the vacancy are 1.6 Å apart, so the difference between two sites might count as binding."}, {"member": "Ru", "note": "The pair falls from its start with hardly any barrier, so that is no resting place."}, {"member": "Rh", "note": "The pair falls from its start with hardly any barrier, so that is no resting place."}, {"member": "Pd", "note": "The pair falls from its start with hardly any barrier, so that is no resting place."}, {"member": "Ag", "note": "The guest's places with and without the vacancy are 1.8 Å apart, so the difference between two sites would count as binding."}, {"member": "In", "note": "The guest's places with and without the vacancy are 1.8 Å apart, so the difference between two sites would count as binding."}, {"member": "Sn", "note": "Its record lists a doubt.", "r²SCAN": 0.67, "PBEsol": 0.67, "RPBE": 0.53}, {"member": "Sb", "note": "The pair falls from its start with hardly any barrier, so that is no resting place."}, {"member": "La", "note": "Its record lists a doubt.", "r²SCAN": 1.78, "PBEsol": 1.65, "RPBE": 1.75}, {"member": "Hf", "note": "Beside the vacancy the guest led to an arrangement that is lower for the host's own atom too, and that gain would count as binding."}, {"member": "Ta", "note": "Beside the vacancy the guest led to an arrangement that is lower for the host's own atom too, and that gain would count as binding."}, {"member": "W", "note": "The guest's places with and without the vacancy are 1.6 Å apart, so the difference between two sites might count as binding."}, {"member": "Re", "note": "The pair falls from its start with hardly any barrier, so that is no resting place."}, {"member": "Ir", "r²SCAN": 0.27, "PBEsol": 0.23, "RPBE": 0.22}, {"member": "Pt", "r²SCAN": 0.33, "PBEsol": 0.29, "RPBE": 0.29}, {"member": "Au", "note": "The pair falls from its start with hardly any barrier, so that is no resting place."}, {"member": "Bi", "note": "The guest's places with and without the vacancy are 2.1 Å apart, so the difference between two sites would count as binding."}]}, {"quantity": "the hop's barrier, in eV", "methods_and_checks": ["Plane-wave PAW DFT, on paths that a learned potential proposed, in cells of 100 to 120 atoms that learned potentials quenched. The other methods are single points on them, and PBEsol's and RPBE's are scaled to their own volumes. This missed its check. In 14 cases in glasses of metals alone, changes between guests in the main method's mean activation over the host's own atom were set against those in measured activation energies of diffusion (Hahn et al., 1987; Dörner and Mehrer, 1991; Sharma et al., 1994; Faupel et al., 2003). They were off by a mean of 0.28 eV, or 99% of their measured size, and 3 of the 6 over 0.3 eV had the right sign. No barrier, binding, substitution energy or vacancy's energy was checked by itself. Sites differ, and one guest's barriers in one host scatter by a median 60% of their mean."], "members": [{"member": "Li", "note": "From both sites the guest relaxed to within 1 Å of one place, so it makes no hop between them."}, {"member": "Be", "r²SCAN": 0.19, "PBEsol": 0.21, "RPBE": 0.19}, {"member": "B", "r²SCAN": 1.17, "PBEsol": 1.14, "RPBE": 1.18}, {"member": "Na", "note": "From both sites the guest relaxed to within 1 Å of one place, so it makes no hop between them."}, {"member": "Mg", "note": "From both sites the guest relaxed to within 1 Å of one place, so it makes no hop between them."}, {"member": "Al", "note": "Its record lists a doubt.", "r²SCAN": 0.32, "PBEsol": 0.23, "RPBE": 0.26}, {"member": "Si", "r²SCAN": 0.31, "PBEsol": 0.32, "RPBE": 0.36}, {"member": "P", "r²SCAN": 1.16, "PBEsol": 1.09, "RPBE": 1.13}, {"member": "V", "note": "From both sites the guest relaxed to within 1 Å of one place, so it makes no hop between them."}, {"member": "Cr"}, {"member": "Mn"}, {"member": "Fe"}, {"member": "Co"}, {"member": "Ni", "r²SCAN": 0.18, "PBEsol": 0.24, "RPBE": 0.22}, {"member": "Cu", "note": "The guest hardly rests at its start, as its path rises by under 0.05 eV, on the band or in the single points."}, {"member": "Zn", "note": "The guest hardly rests at its start, as its path rises by under 0.05 eV, on the band or in the single points."}, {"member": "Ga", "r²SCAN": 0.08, "PBEsol": 0.05, "RPBE": 0.06}, {"member": "Ge", "r²SCAN": 0.27, "PBEsol": 0.27, "RPBE": 0.27}, {"member": "Y", "note": "From both sites the guest relaxed to within 1 Å of one place, so it makes no hop between them."}, {"member": "Zr", "note": "From both sites the guest relaxed to within 1 Å of one place, so it makes no hop between them."}, {"member": "Nb", "note": "From both sites the guest relaxed to within 1 Å of one place, so it makes no hop between them."}, {"member": "Mo", "note": "From both sites the guest relaxed to within 1 Å of one place, so it makes no hop between them."}, {"member": "Ru", "note": "The guest hardly rests at its start, as its path rises by under 0.05 eV, on the band or in the single points."}, {"member": "Rh", "note": "The guest hardly rests at its start, as its path rises by under 0.05 eV, on the band or in the single points."}, {"member": "Pd", "note": "The guest hardly rests at its start, as its path rises by under 0.05 eV, on the band or in the single points."}, {"member": "Ag", "note": "From both sites the guest relaxed to within 1 Å of one place, so it makes no hop between them."}, {"member": "In", "note": "From both sites the guest relaxed to within 1 Å of one place, so it makes no hop between them."}, {"member": "Sn", "note": "Its record lists a doubt.", "r²SCAN": 0.18, "PBEsol": 0.13, "RPBE": 0.12}, {"member": "Sb", "note": "The guest hardly rests at its start, as its path rises by under 0.05 eV, on the band or in the single points."}, {"member": "La", "note": "From both sites the guest relaxed to within 1 Å of one place, so it makes no hop between them."}, {"member": "Hf", "note": "From both sites the guest relaxed to within 1 Å of one place, so it makes no hop between them."}, {"member": "Ta", "note": "From both sites the guest relaxed to within 1 Å of one place, so it makes no hop between them."}, {"member": "W", "note": "From both sites the guest relaxed to within 1 Å of one place, so it makes no hop between them."}, {"member": "Re", "note": "The guest hardly rests at its start, as its path rises by under 0.05 eV, on the band or in the single points."}, {"member": "Ir", "r²SCAN": 0.1, "PBEsol": 0.14, "RPBE": 0.15}, {"member": "Pt", "r²SCAN": 0.11, "PBEsol": 0.14, "RPBE": 0.15}, {"member": "Au", "note": "The guest hardly rests at its start, as its path rises by under 0.05 eV, on the band or in the single points."}, {"member": "Bi", "note": "From both sites the guest relaxed to within 1 Å of one place, so it makes no hop between them."}]}, {"quantity": "the energy of forming the vacancy beside the guest and making the hop, over that for the host's own atom, in eV", "methods_and_checks": ["Plane-wave PAW DFT, on paths that a learned potential proposed, in cells of 100 to 120 atoms that learned potentials quenched. The other methods are single points on them, and PBEsol's and RPBE's are scaled to their own volumes. This missed its check. In 14 cases in glasses of metals alone, changes between guests in the main method's mean activation over the host's own atom were set against those in measured activation energies of diffusion (Hahn et al., 1987; Dörner and Mehrer, 1991; Sharma et al., 1994; Faupel et al., 2003). They were off by a mean of 0.28 eV, or 99% of their measured size, and 3 of the 6 over 0.3 eV had the right sign. No barrier, binding, substitution energy or vacancy's energy was checked by itself. Sites differ, and one guest's barriers in one host scatter by a median 60% of their mean."], "members": [{"member": "Li", "note": "From both sites the guest relaxed to within 1 Å of one place, so it makes no hop between them."}, {"member": "Be", "r²SCAN": 0.17, "PBEsol": 0.14, "RPBE": 0.15}, {"member": "B", "r²SCAN": 0.84, "PBEsol": 0.76, "RPBE": 0.82}, {"member": "Na", "note": "From both sites the guest relaxed to within 1 Å of one place, so it makes no hop between them."}, {"member": "Mg", "note": "From both sites the guest relaxed to within 1 Å of one place, so it makes no hop between them."}, {"member": "Al", "note": "Its record lists a doubt.", "r²SCAN": -0.34, "PBEsol": -0.47, "RPBE": -0.28}, {"member": "Si", "r²SCAN": 0.22, "PBEsol": 0.18, "RPBE": 0.23}, {"member": "P", "r²SCAN": 0.72, "PBEsol": 0.61, "RPBE": 0.67}, {"member": "V", "note": "From both sites the guest relaxed to within 1 Å of one place, so it makes no hop between them."}, {"member": "Cr"}, {"member": "Mn"}, {"member": "Fe"}, {"member": "Co"}, {"member": "Cu", "note": "The guest hardly rests at its start, as its path rises by under 0.05 eV, on the band or in the single points."}, {"member": "Zn", "note": "The guest hardly rests at its start, as its path rises by under 0.05 eV, on the band or in the single points."}, {"member": "Ga", "r²SCAN": -0.14, "PBEsol": -0.21, "RPBE": -0.18}, {"member": "Ge", "r²SCAN": 0.02, "PBEsol": -0.02, "RPBE": 0.01}, {"member": "Y", "note": "From both sites the guest relaxed to within 1 Å of one place, so it makes no hop between them."}, {"member": "Zr", "note": "From both sites the guest relaxed to within 1 Å of one place, so it makes no hop between them."}, {"member": "Nb", "note": "From both sites the guest relaxed to within 1 Å of one place, so it makes no hop between them."}, {"member": "Mo", "note": "From both sites the guest relaxed to within 1 Å of one place, so it makes no hop between them."}, {"member": "Ru", "note": "The guest hardly rests at its start, as its path rises by under 0.05 eV, on the band or in the single points."}, {"member": "Rh", "note": "The guest hardly rests at its start, as its path rises by under 0.05 eV, on the band or in the single points."}, {"member": "Pd", "note": "The guest hardly rests at its start, as its path rises by under 0.05 eV, on the band or in the single points."}, {"member": "Ag", "note": "From both sites the guest relaxed to within 1 Å of one place, so it makes no hop between them."}, {"member": "In", "note": "From both sites the guest relaxed to within 1 Å of one place, so it makes no hop between them."}, {"member": "Sn", "note": "Its record lists a doubt.", "r²SCAN": -0.66, "PBEsol": -0.78, "RPBE": -0.63}, {"member": "Sb", "note": "The guest hardly rests at its start, as its path rises by under 0.05 eV, on the band or in the single points."}, {"member": "La", "note": "From both sites the guest relaxed to within 1 Å of one place, so it makes no hop between them."}, {"member": "Hf", "note": "From both sites the guest relaxed to within 1 Å of one place, so it makes no hop between them."}, {"member": "Ta", "note": "From both sites the guest relaxed to within 1 Å of one place, so it makes no hop between them."}, {"member": "W", "note": "From both sites the guest relaxed to within 1 Å of one place, so it makes no hop between them."}, {"member": "Re", "note": "The guest hardly rests at its start, as its path rises by under 0.05 eV, on the band or in the single points."}, {"member": "Ir", "r²SCAN": -0.35, "PBEsol": -0.33, "RPBE": -0.29}, {"member": "Pt", "r²SCAN": -0.41, "PBEsol": -0.39, "RPBE": -0.36}, {"member": "Au", "note": "The guest hardly rests at its start, as its path rises by under 0.05 eV, on the band or in the single points."}, {"member": "Bi", "note": "From both sites the guest relaxed to within 1 Å of one place, so it makes no hop between them."}]}]}